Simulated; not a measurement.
{"material": "amorphous B₆₅N₃₅ at 2.160 g/cm³", "family": "covalent amorphous films", "design": {"base": "B", "second": "N", "second_percent": 35, "third": null, "third_percent": 0, "fourth": null, "fourth_percent": 0, "packing": 67}, "nominal_atomic_percent": {"B": 65.0, "N": 35.0}, "method": "One cell of this glass, which learned potentials quenched from the melt and DFT then relaxed. One cell's values scatter about the glass's. Springs hindered gas molecules from forming while it was hot, and where there is Si they also hinder any O from bonding to C or H. The density is an input. So fast a quench leaves far more dangling bonds than a real film has, and the composition may really crystallise or unmix. VASP then calculated the cells in r²SCAN+rVV10 at one k-point, without spin. A cell counts as relaxed if no force is over 0.15 eV/Å. A learned potential proposes how the ions follow a strain or a field, and directions in which it slides are pinned. That can leave one cell's modulus a fifth too high. The moduli are Voigt's averages, an upper bound. Neighbours are counted within 0.4 Å of the sum of their covalent radii but not across four-membered rings, and their means are over the atoms other than hydrogen. The mean bond length averages each kind of bond's median, and leaves out bonds to hydrogen. The formation energy is from the elements' crystals and molecules, whose runs had their own cutoff and k-meshes, with no correction. The electrons' responses are plain r²SCAN's. The spectrum is of independent electrons on a finer mesh, with the empty bands raised by HSE06's shift. The index is at 633 nm, from ε∞ in a finite field, with that spectrum's dispersion. A defect's absorption can pull a cell's index below √ε∞.", "check_against_measurements": {"summary": "Against measurements on deposited films, at their measured densities, this method's mean error, and its root-mean-square error in a change, were: Young's modulus 15% high and 31% (9 cases, and 4 with no value); index 31% high and 76% (10 cases, and 7 with no value); dielectric constant κ 4% low and 23% (13 cases, and 1 with no value). Over amorphous materials of all sorts, they were 1% high and 2% for 50 bond lengths, and 1% high and 13% for 53 coordination numbers. The index did no better than predicting no change. No formation energy or thermal conductivity was compared.", "properties": {"Young's modulus": {"bar": "missed, with an error in a change of 31%, against a bar of 22% and 143% for predicting no change", "least_change_taken_as_resolved": "37%"}, "dielectric constant κ": {"bar": "missed, with an error in a change of 23%, against a bar of 15% and 40% for predicting no change", "least_change_taken_as_resolved": "27%"}, "mean bond length": {"bar": "missed, with an error in a change of 2.7% among films, against a bar of 2% and 22% for predicting no change", "least_change_taken_as_resolved": "4%"}, "mean coordination number": {"bar": "missed, with an error in a change of 13% (15% among films), against a bar of 10% and 69% for predicting no change", "least_change_taken_as_resolved": "17%"}}, "failed": {"refractive index": "an error in a change of 76%, against a bar of 3.5% and 18% for predicting no change"}}, "atoms_in_the_cell": {"B": 65, "N": 35}, "density_g_per_cm3": 2.16, "youngs_modulus_gpa": 217.349, "mean_coordination": 3.64, "mean_bond_length_angstrom": 1.582, "formation_energy_ev_per_atom": -0.491, "pressure_gpa": -1.671, "bulk_modulus_gpa": 137.769, "shear_modulus_gpa": 87.849, "failures": [], "structure_from_the_learned_potential": {"cubic_cell_side_angstrom": 9.716, "positions_angstrom": {"B": [[9.434, 3.682, 7.919], [0.242, 7.773, 2.535], [2.85, 2.987, 9.278], [6.527, 0.581, 6.341], [0.959, 3.182, 3.581], [0.961, 5.706, 3.801], [9.132, 1.943, 6.289], [2.607, 1.421, 2.117], [8.154, 9.131, 3.151], [2.646, 5.957, 5.432], [4.215, 4.508, 9.126], [6.407, 2.106, 9.046], [3.466, 0.401, 8.994], [9.236, 1.012, 8.463], [0.655, 7.305, 6.978], [0.907, 0.257, 9.332], [1.256, 5.731, 8.572], [2.433, 0.573, 5.458], [4.734, 2.238, 8.353], [0.022, 5.772, 6.693], [2.61, 2.813, 3.204], [1.402, 2.814, 1.895], [5.975, 5.707, 5.432], [1.865, 3.828, 0.572], [4.198, 4.353, 1.874], [9.382, 0.764, 0.46], [8.209, 9.353, 8.086], [4.665, 0.657, 4.297], [7.29, 3.277, 8.805], [2.593, 8.044, 8.509], [8.799, 8.919, 0.557], [7.737, 0.87, 9.421], [3.683, 1.815, 5.164], [6.898, 2.312, 5.623], [8.684, 8.989, 5.693], [4.971, 0.646, 7.289], [6.136, 1.985, 7.319], [6.648, 7.652, 6.814], [5.928, 5.721, 0.593], [8.983, 4.193, 5.097], [5.924, 5.683, 3.032], [7.556, 7.113, 1.843], [7.266, 7.354, 4.32], [0.126, 1.831, 2.862], [6.093, 0.928, 2.713], [3.619, 4.021, 6.675], [5.756, 3.356, 6.254], [6.051, 0.608, 0.104], [7.599, 5.15, 7.113], [2.912, 1.067, 3.803], [6.364, 1.154, 4.429], [3.998, 1.274, 1.224], [4.489, 4.055, 4.28], [7.676, 7.052, 9.058], [4.072, 0.346, 5.918], [0.936, 1.218, 1.533], [5.765, 6.012, 7.828], [0.794, 5.75, 1.361], [0.915, 0.026, 5.841], [2.311, 7.995, 3.949], [4.368, 8.123, 8.231], [8.902, 1.657, 4.275], [3.436, 9.179, 4.53], [1.425, 0.348, 2.86], [7.666, 0.976, 3.206]], "N": [[9.568, 2.241, 7.6], [1.3, 8.58, 3.034], [1.561, 7.086, 8.136], [3.145, 5.287, 6.384], [5.371, 5.213, 1.812], [4.81, 9.545, 8.682], [8.589, 5.23, 5.972], [3.74, 3.786, 3.115], [0.438, 4.395, 4.237], [6.956, 6.699, 3.054], [3.511, 4.141, 0.618], [6.098, 4.854, 6.635], [8.099, 4.163, 8.211], [4.255, 3.246, 5.549], [8.429, 2.799, 5.253], [8.287, 8.364, 4.369], [9.319, 0.727, 5.458], [3.67, 1.741, 9.491], [7.45, 9.062, 6.759], [5.279, 7.382, 7.49], [1.265, 5.238, 0.239], [0.34, 8.515, 6.298], [1.992, 6.57, 4.386], [8.444, 8.231, 9.055], [5.296, 5.389, 9.073], [5.463, 5.111, 4.253], [0.414, 6.28, 2.536], [0.617, 4.827, 7.637], [6.5, 7.028, 5.45], [3.797, 3.525, 8.065], [7.13, 6.559, 0.599], [8.627, 8.227, 1.916], [5.352, 0.83, 1.457], [7.287, 6.502, 7.769], [2.202, 9.404, 8.966]]}}, "structure_relaxed_by_dft": {"cubic_cell_side_angstrom": 9.716, "positions_angstrom": {"B": [[9.434, 3.698, 7.932], [0.272, 7.71, 2.483], [2.821, 2.969, 9.294], [6.577, 0.558, 6.484], [0.898, 3.208, 3.618], [0.929, 5.699, 3.836], [9.121, 1.957, 6.309], [2.572, 1.475, 2.135], [8.222, 9.194, 3.142], [2.665, 5.957, 5.43], [4.227, 4.473, 9.172], [6.359, 2.096, 9.019], [3.449, 0.416, 8.911], [9.23, 1.022, 8.435], [0.674, 7.31, 6.95], [0.825, 0.101, 9.034], [1.249, 5.728, 8.55], [2.402, 0.601, 5.465], [4.727, 2.217, 8.371], [0.029, 5.762, 6.697], [2.561, 2.803, 3.295], [1.308, 2.857, 1.946], [6.022, 5.682, 5.456], [1.843, 3.845, 0.582], [4.17, 4.364, 1.923], [9.497, 0.714, 0.439], [8.254, 9.319, 8.084], [4.661, 0.657, 4.367], [7.267, 3.267, 8.84], [2.631, 8.029, 8.438], [8.873, 8.905, 0.551], [7.714, 0.832, 9.381], [3.669, 1.858, 5.174], [6.915, 2.145, 5.615], [8.678, 9.012, 5.687], [4.973, 0.622, 7.288], [6.171, 1.997, 7.282], [6.671, 7.633, 6.818], [5.909, 5.733, 0.615], [8.954, 4.212, 5.158], [5.916, 5.707, 3.054], [7.56, 7.123, 1.857], [7.269, 7.379, 4.324], [9.67, 2.031, 2.827], [6.273, 1.023, 2.453], [3.619, 4.029, 6.705], [5.733, 3.315, 6.268], [5.995, 0.545, 9.702], [7.587, 5.121, 7.175], [2.913, 1.057, 3.798], [6.312, 1.223, 4.305], [3.974, 1.307, 1.223], [4.476, 4.086, 4.319], [7.685, 7.038, 9.081], [3.987, 0.383, 5.959], [0.826, 1.236, 1.649], [5.755, 6.027, 7.859], [0.795, 5.579, 1.405], [0.901, 0.049, 5.845], [2.321, 7.965, 3.942], [4.392, 8.13, 8.218], [8.943, 1.736, 4.307], [3.41, 9.201, 4.501], [1.509, 0.236, 2.761], [7.759, 1.129, 3.09]], "N": [[9.58, 2.264, 7.596], [1.345, 8.51, 2.976], [1.589, 7.072, 8.101], [3.174, 5.297, 6.389], [5.344, 5.235, 1.842], [4.827, 9.536, 8.692], [8.57, 5.224, 6.04], [3.694, 3.818, 3.177], [0.409, 4.428, 4.321], [6.948, 6.727, 3.064], [3.514, 4.118, 0.661], [6.119, 4.796, 6.634], [8.113, 4.17, 8.302], [4.271, 3.251, 5.587], [8.416, 2.807, 5.286], [8.244, 8.444, 4.356], [9.316, 0.746, 5.466], [3.616, 1.721, 9.507], [7.491, 9.043, 6.774], [5.273, 7.388, 7.459], [1.261, 5.248, 0.216], [0.353, 8.51, 6.252], [1.988, 6.566, 4.39], [8.477, 8.204, 9.065], [5.267, 5.402, 9.096], [5.469, 5.121, 4.274], [0.407, 6.226, 2.54], [0.634, 4.821, 7.62], [6.551, 7.007, 5.466], [3.769, 3.516, 8.096], [7.121, 6.57, 0.619], [8.658, 8.233, 1.926], [5.351, 0.83, 1.386], [7.265, 6.491, 7.808], [2.205, 9.392, 8.782]]}}, "run_times": ["melt and quenches on learned NEPs in LAMMPS, and an anneal on PET-MAD-S 1.6, 6 runs (100 atoms): 5,308 to 5,864 s each on 4 vCPUs (AMD EPYC).", "r²SCAN+rVV10 relaxation in VASP, 6 runs (100 atoms): 363 to 1,090 s each on 16 vCPUs (AMD EPYC, Intel Xeon).", "r²SCAN response to a field in VASP, 3 runs (100 atoms): 534 to 1,160 s each on 16 vCPUs (AMD EPYC, Intel Xeon).", "r²SCAN+rVV10 force constants in VASP, 3 runs (100 atoms): 523 to 640 s each on 16 vCPUs (AMD EPYC, Intel Xeon).", "r²SCAN+rVV10 elastic constants in VASP, 5 runs (100 atoms): 536 to 1,099 s each on 16 vCPUs (AMD EPYC, Intel Xeon).", "HSE06 levels in VASP, 4 runs (100 atoms): 38 to 83 s each on 16 vCPUs (AMD EPYC, Intel Xeon).", "r²SCAN optical spectrum in VASP, 4 runs (100 atoms): 157 to 390 s each on 16 vCPUs (AMD EPYC, Intel Xeon).", "r²SCAN+rVV10 elastic constants in VASP, with no result: 197 s on 16 vCPUs (Intel Xeon).", "r²SCAN response to a field in VASP, with no result: 4,477 s on 16 vCPUs (AMD EPYC)."]}